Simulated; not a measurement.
{"formula": "BaSrBiFeO6", "space_group": "F-43m", "property": "magnetic ground state among collinear orders", "method": {"name": "r²SCAN+U (U = 2.5 eV on Fe)", "program": "dft", "known_error": "On oxides and halides with a U in our tests, it told rightly whether a magnet has a net moment or is an antiferromagnet in 158 of 184, missed measured ordered moments by 0.3 μB on average, and gave an order to 10 of 11 that really have none. Its competing phases and elements may have used one too. Put on one zero, their energies agreed within 0.13 meV per atom in nine of ten, but about one magnetic run in fifty ended in another state."}, "notes": ["The moments are spins alone, and a site's is that within a sphere whose radius is about 0.4 of its atom's shortest bond.", "The values with spin–orbit coupling rest on a further run, with no atom moved and the spins started along c. All the others leave it out.", "The ground state's two gaps alone don't show whether spin–orbit coupling has inverted the bands.", "In our tests on oxides, the gap in r²SCAN with a U missed measured ones by 0.5 eV on average, and was about as often too wide as too narrow."], "caution": "Some of these results are doubtful; see the notes after them.", "structure": {"cell": {"a": 8.191}, "sites": [["Ba", "4a", 0, 0, 0], ["Sr", "4b", 0.5, 0.5, 0.5], ["Bi", "4c", 0.25, 0.25, 0.25], ["Fe", "4d", 0.75, 0.75, 0.75], ["O", "24g", 0.5055, 0.25, 0.25]], "relaxed_in": "r²SCAN+U (U = 2.5 eV on Fe)", "starting_structure": "a calculated one from the Materials Project"}, "values": {"magnetic_order": "antiferromagnetic", "kind_of_order_is_decided_in_this_method": true, "net_moment_μB_per_formula_unit": 0.0, "site_moments_μB": {"Fe": [3.92, -3.92], "O": [0.06, -0.06, 0.01, -0.01]}, "with_spin_orbit": {"sizes_of_spin_moments_μB": {"Fe": 3.92}}, "without_it_on_the_same_k_points": {"sizes_of_spin_moments_μB": {"Fe": 3.92}}, "list_of_orders": [{"order": "the ground state's order (spins opposed in 2/3 of the Fe–Fe pairs at 5.79 Å)", "energy_meV_per_magnetic_atom": -124}, {"order": "spins opposed in half of the Fe–Fe pairs at 5.79 Å", "energy_meV_per_magnetic_atom": -83}, {"order": "parallel spins", "energy_meV_per_magnetic_atom": 0}, {"order": "no moments", "energy_meV_per_magnetic_atom": 3256}]}, "ground_state": {"method": "r²SCAN+U", "program": "dft", "energy_above_hull_meV_per_atom": 21}, "notes_on_the_results": {"notes": ["By their coarse meshes of k-points, the list's energies can be several meV off.", "Spins are opposed in 2/3 of the Fe–Fe pairs at 5.79 Å and in none at 8.19 Å. The spins form alternating (100) layers, 4.1 Å apart.", "This is the lowest state found from four collinear starts. The list's distances and energies, per Fe, are from rougher runs with fewer k-points, on the structure relaxed from parallel spins. With the two compared states relaxed and with the full k-points, this state lies 129 meV per Fe below parallel spins. In the list, the state at +3256 is a metal.", "In its magnetic order, a distortion strains the crystal by up to 0.2%, which is averaged out in the structure that is given."]}}